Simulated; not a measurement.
{"formula": "Hg2ZnS3", "space_group": "Cmc2_1", "property": "point defect", "of": {"defect": "Li on Zn's site"}, "method": {"name": "DD-RSH-CAM supercell at one k-point, with the atoms held where r²SCAN left them after a search in PBEsol, and corrected for its size", "program": "VASP 6.6.1, with our DFT code for the band gap and the permittivities, and pydefect 0.10.1 for the correction", "known_error": "Four deep acceptors' levels were 0.4 to 1.2 eV deeper than measured."}, "notes": ["Charges from +1 to −1 were calculated, in a supercell of 48 atoms whose images lie 9.7 Å apart. There, at one mean-value k-point, away from Γ, VASP relaxed nine defect structures with PBEsol, and then, with r²SCAN, the best at each charge that the defect held. A relaxation stops, often at its first step in the second functional, once it is predicted to gain under 4 meV more in the first or 8 meV in the second, and that gain is counted. One that runs out of steps may have up to 50 meV left. The size correction (after Kumagai and Oba) uses a static permittivity of 15.1 to 16.4 by axis.", "This Li has no valence electron left to give once the defect's charge is −1, so at +1 the further holes are on the host's atoms. Only the nearest neighbours are listed, so longer bonds may be left out."], "caution": "The crystal's structure or ground state is in some doubt; see the notes after the results.", "structure": {"cell": {"a": 12.163, "b": 7.035, "c": 6.626}, "sites": [["Hg", "8b", 0.1621, 0.1712, 0], ["Zn", "4a", 0, 0.3397, 0.4985], ["S", "4a", 0, 0.3579, 0.8524], ["S", "8b", 0.1558, 0.1774, 0.3876]], "relaxed_in": "r²SCAN", "starting_structure": "a calculated one from the Alexandria database"}, "values": {"host_band_gap_eV": 1.59, "stable_charges": [1, -1], "transition_levels": [{"charges": "+1/-1", "above_valence_band_eV": 0.59, "below_conduction_band_eV": 1.0}]}, "ground_state": {"method": "r²SCAN", "program": "our DFT code", "energy_above_hull_meV_per_atom": 27, "magnetic_order": "none"}, "notes_on_the_results": {"notes": ["VASP then ran DD-RSH-CAM on two of the defect's structures and on the perfect cell, with the atoms held. Those are the states that were stable in r²SCAN or might become so, and the hybrid hasn't tested any other charge. The valence-band top is the perfect cell's highest level, moved by r²SCAN's step from its k-point to the true top, and the gap of 1.6 eV is DD-RSH-CAM's by our DFT code. These values leave out spin–orbit coupling, which narrows the ground state's gap by 0.02 eV. DD-RSH-CAM's share of exact exchange falls from 100% at short range to 13% at long range, which is the inverse of the crystal's electronic permittivity, and is half way between at 0.4 Å.", "As the Fermi level rises through the gap, the defect's charge goes from +1 to −1. (+1/−1) lies 0.59 eV above the valence-band top and 1.00 eV below the conduction-band bottom. It takes more than one electron at once (negative U), and there the charge 0 lies 0.56 eV higher by a hydrogen-like estimate.", "Counting from the valence-band top, the study from r²SCAN's energies, in HSE06's gap of 1.3 eV, has (+1/−1) at 0.31 eV. That puts (+1/−1) 0.95 eV below HSE06's conduction-band bottom.", "At a charge of −1, it has 4 S at 2.38 Å, where Zn had 4 S at 2.34 Å. At a charge of +1, it has 4 S at 2.28 to 2.39 Å, where Zn had 4 S at 2.34 Å, and lies 0.4 Å off the site, and 2 S atoms have moved 0.8 to 1.0 Å off their sites, and two S have formed a bond of 2.10 Å.", "The remaining notes are on the crystal's structure and ground state.", "Without spin–orbit coupling, a narrow gap in r²SCAN of a compound of Sb, Te, Hg or Tl can be too wide as well as too narrow."]}, "run_times": {"this_property": ["Our DFT code, r²SCAN DFPT permittivity and Born charges with their ground state (12 atoms, 126 k-points, further k-points of its own for the field's response): 79 s on 16 vCPUs (AMD EPYC).", "Our DFT code, RPA@r²SCAN dielectric matrix at one q-point with its ground state (12 atoms, 4 k-points, 1,182 empty bands, 150 eV screening cutoff): 38 s on 16 vCPUs (AMD EPYC).", "Our DFT code, DD-RSH-CAM single point (12 atoms, 64 k-points): 2.0 min on 16 vCPUs (AMD EPYC).", "Our DFT code, r²SCAN single point (12 atoms, 36 k-points): 11 s on 4 vCPUs (AMD EPYC).", "Our DFT code, HSE06 single point (12 atoms, 64 k-points): 1.7 min on 16 vCPUs (AMD EPYC).", "Our DFT code, r²SCAN single point with band energies (12 atoms, 64 k-points, bands at 4 k-points): 15 s on 4 vCPUs (AMD EPYC).", "Our DFT code, r²SCAN DFPT Γ-point phonons, permittivity and Born charges with their ground state (12 atoms, 126 k-points, further k-points of its own for the field's response): 1.8 min on 16 vCPUs (AMD EPYC).", "pydefect, finite-size charge corrections, 10 runs: 2 to 4 s each on 4 vCPUs, summing to 25 s.", "Its runs, timed or not, include those on the perfect crystal, and the semilocal search for the defect's structures."]}}